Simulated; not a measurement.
{"formula": "Cr2IrTe6", "space_group": "C2/m", "property": "band gap", "method": {"name": "HSE06, without phonons or spin–orbit coupling", "program": "dft", "known_error": "In our tests HSE06 left no gap in two magnets that are measured to have one of about 1 eV or more."}, "notes": ["The calculation keeps the crystal's symmetry, so it could miss a gap that needs orbitals or charges to order, or atoms to pair.", "The remaining notes are on the crystal's structure and ground state.", "r²SCAN+rVV10 can give a metal moments that are too large, or that the real one lacks, and can choose the wrong order."], "values": {"band_gap_eV": 0.0}, "structure": {"cell": {"a": 13.497, "b": 3.91, "c": 8.896, "beta": 101.44}, "sites": [["Cr", "4i", 0.3294, 0, 0.6616], ["Ir", "2a", 0, 0, 0], ["Te", "4i", 0.0291, 0, 0.3054], ["Te", "4i", 0.3099, 0, 0.3532], ["Te", "4i", 0.3641, 0, 0.9728]], "relaxed_in": "r²SCAN+rVV10", "starting_structure": "a calculated one from the Alexandria database"}, "ground_state": {"method": "r²SCAN+rVV10", "program": "dft", "energy_above_hull_meV_per_atom": 56, "band_gap_eV": 0.0, "band_gap_with_spin_orbit_eV": 0.0, "magnetic_order": "antiferromagnetic"}, "run_times": {"this_property": ["HSE06 single point with band energies, 2 runs (18 atoms, 48 k-points, bands at 8 k-points, spin-polarised): 1.8 to 2.3 min each on 32 vCPUs (AMD EPYC).", "PBEsol+U single point, 6 runs (18 atoms, 12 k-points, spin-polarised): 13 to 32 s each on 4 vCPUs (AMD EPYC), summing to 2.5 min.", "PBEsol+U search for the lowest filling of the orbitals (18 atoms, 12 k-points, spin-polarised, light settings): 14 s on 4 vCPUs (AMD EPYC).", "Together these used 2.3 vCPU-hours."]}}